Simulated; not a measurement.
{"formula": "RbKSb2S4", "space_group": "C2", "property": "orbital make-up of the electronic states", "method": {"name": "r²SCAN+rVV10, with Löwdin's projections of the states", "program": "our DFT code", "known_error": "In our tests on 61 crystals, our DFT code and VASP agreed within 0.05 eV on a centre and 1 point on a share nine times in ten, but another choice of orbitals often changes a share by 10 to 60% of itself, and typically moves a centre by 0.1 eV, or by 0.3 for an early metal's d and 0.7 for a metal's p."}, "notes": ["Our DFT code projects the states on free atoms' orbitals, made orthogonal by Löwdin's method, and our own script averages over energy, so counts and shares are approximate.", "A shell's centre is the mean energy of the middle 80% of its filled states, over all its element's atoms, and its marks are the means around their 10% and 90% points. Its count includes its share of the bonds, so a formally empty shell has one too.", "Energies are from the valence-band top, and states are counted down to −17 eV. A shell may have gaps between its marks, so its centre is a mean and needn't be a level. Weight in a distant band can pull a mark far out, and the centre too.", "The shares of the highest filled and the lowest empty state are means over any states that are degenerate with them. Those within 0.3 eV can differ, since a flatter band nearby can outweigh that state.", "The rest of the states lies in shells that aren't named, such as most elements' outer s, or in no orbital, as between the atoms. Most metals' empty p shells aren't projected on, so their neighbours' counts and shares take in part of that weight.", "These states are calculated without spin–orbit coupling, which would split Rb 4p and Sb 5p.", "The remaining notes are on the crystal's structure and ground state.", "The gap in r²SCAN+rVV10 is typically 20 to 30% too narrow, by our tests."], "structure": {"cell": {"a": 8.987, "b": 9.176, "c": 6.865, "beta": 121.41}, "sites": [["Rb", "2a", 0, 0, 0], ["K", "2b", 0, 0.7151, 0.5], ["Sb", "2a", 0, 0.4516, 0], ["Sb", "2b", 0, 0.2652, 0.5], ["S", "4c", 0.1989, 0.4299, 0.4675], ["S", "4c", 0.2003, 0.2869, 0.9709]], "relaxed_in": "r²SCAN+rVV10", "starting_structure": "a calculated one from the Open Quantum Materials Database"}, "values": {"filled_shells": {"Rb 4p": {"electrons_per_atom": 6.0, "centre_eV": -10.2, "lower_mark_eV": -10.3, "upper_mark_eV": -10.1}, "K 3p": {"electrons_per_atom": 6.0, "centre_eV": -13.29, "lower_mark_eV": -13.5, "upper_mark_eV": -13.0}, "Sb 5s": {"electrons_per_atom": 1.8, "centre_eV": -8.31, "lower_mark_eV": -13.5, "upper_mark_eV": -1.6}, "Sb 5p": {"electrons_per_atom": 2.5, "centre_eV": null, "lower_mark_eV": null, "upper_mark_eV": -1.3}, "S 3p": {"electrons_per_atom": 4.8, "centre_eV": -2.11, "lower_mark_eV": -5.0, "upper_mark_eV": -0.7}}, "shares_within_0.3_eV_of_the_valence_band_top_percent": {"S 3p": 69, "Sb 5p": 14, "Sb 5s": 13, "the rest": 3}, "shares_within_0.3_eV_of_the_conduction_band_bottom_percent": {"Sb 5p": 50, "S 3p": 27, "Sb 5s": 6, "the rest": 17}, "shares_of_the_highest_filled_state_percent": {"S 3p": 65, "Sb 5s": 16, "Sb 5p": 16, "the rest": 3}, "shares_of_the_lowest_empty_state_percent": {"Sb 5p": 46, "S 3p": 30, "Sb 5s": 9, "the rest": 15}}, "ground_state": {"method": "r²SCAN+rVV10", "program": "our DFT code", "energy_above_hull_meV_per_atom": 12, "magnetic_order": "none"}, "notes_on_the_results": {"notes": ["Part of Sb 5p lies far down, among the s bands, which pull its lower mark down to −11.6 eV, and can pull its centre too, which comes out at −3.98 eV, so neither is given as a value.", "The highest energy at which Rb 4p holds most of the states is −9.97 eV, and the next band begins 0.75 eV above that. The highest energy at which K 3p holds most of the states is −13.07 eV, with no empty range between that and the next filled states."]}, "run_times": {"this_property": ["Our DFT code, r²SCAN+rVV10 single point with density of states (8 atoms, 5×5×5 k-mesh, 10×10×10 k-mesh for the density of states): 58 s on 16 vCPUs (Intel Xeon)."]}}